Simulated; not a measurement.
{"formula": "ScCr3O9", "space_group": "Cc", "property": "magnetic ordering temperature, exchange couplings and magnons", "method": {"name": "r²SCAN+U (U = 1 eV on Cr) fit to collinear orders' energies, with a classical Monte Carlo", "program": "The DFT code and UppASD 6.0.2", "known_error": "On oxides and fluorides with a U it was mostly too low, and came within a quarter of the measured ordering temperature for 7 of 9 in our first test but only 1 of 11 in a second, where it gave 0.1 to 2 times the measured one, and it was far too high for a ferromagnetic iodide."}, "notes": ["These values belong to the calculated collinear order, which may well not be the real one, and another order would have others.", "The couplings are from the energies of collinear orders, with the relaxed crystal held. 22 runs were made, in cells of up to 52 atoms. The k-meshes have 24 to 48 points.", "The model leaves out anisotropy, which can hold a collinear order against a small gain.", "The Curie–Weiss temperature is much rougher than an ordering temperature, and can have the wrong sign where couplings compete.", "A coupling's neighbours are the number of such pairs that an atom of its first site has, on average.", "With the same couplings, quantum spins S would have mean-field and Curie–Weiss temperatures (S + 1)/S times as large as these classical ones.", "With a U the couplings and magnons may still be too strong. Classical spins order too low, which can hide that in the temperature.", "An element's sites are numbered as they come in the structure.", "The remaining notes are on the crystal's structure and ground state.", "r²SCAN+U can choose the wrong magnetic order, or give one to a crystal that really has none."], "caution": "Some of these results are doubtful; see the notes after them.", "structure": {"cell": {"a": 14.188, "b": 7.059, "c": 10.241, "beta": 125.8}, "sites": [["Sc", "4a", 0, 0.2409, 0], ["Cr", "4a", 0.1344, 0.413, 0.8238], ["Cr", "4a", 0.2569, 0.0425, 0.7601], ["Cr", "4a", 0.364, 0.4008, 0.679], ["O", "4a", 0.0284, 0.3427, 0.8342], ["O", "4a", 0.0975, 0.4546, 0.1687], ["O", "4a", 0.1441, 0.0636, 0.1027], ["O", "4a", 0.232, 0.4622, 0.4986], ["O", "4a", 0.2108, 0.2138, 0.833], ["O", "4a", 0.3322, 0.1685, 0.7034], ["O", "4a", 0.3514, 0.0993, 0.4076], ["O", "4a", 0.3888, 0.468, 0.3267], ["O", "4a", 0.4676, 0.3928, 0.6539]], "relaxed_in": "r²SCAN+U (U = 1 eV on Cr)", "starting_structure": "a calculated one from the Alexandria database"}, "values": {"neel_temperature_K": null, "mean_field_temperature_K": null, "curie_weiss_temperature_K": 140, "model_keeps_the_order": false, "magnon_bandwidth_meV": null, "mean_spins_with_what_they_induce_μB": {"Cr1": 1.0, "Cr2": 1.0, "Cr3": 1.0}, "chief_couplings": [{"pair": "Cr2–Cr3", "distance_Å": 3.3, "neighbours": 1, "spins": "parallel", "J_meV": 33.2}, {"pair": "Cr2–Cr3", "distance_Å": 4.78, "neighbours": 1, "spins": "opposed", "J_meV": 3.8}, {"pair": "Cr1–Cr2", "distance_Å": 3.41, "neighbours": 1, "spins": "parallel", "J_meV": 41.1}, {"pair": "Cr1–Cr2", "distance_Å": 4.92, "neighbours": 1, "spins": "opposed", "J_meV": 3.3}, {"pair": "Cr1–Cr2", "distance_Å": 4.95, "neighbours": 1, "spins": "parallel", "J_meV": -1.2}, {"pair": "Cr1–Cr3", "distance_Å": 3.42, "neighbours": 1, "spins": "opposed", "J_meV": -28.5}, {"pair": "Cr1–Cr3", "distance_Å": 4.7, "neighbours": 1, "spins": "parallel", "J_meV": -2.9}, {"pair": "Cr1–Cr3", "distance_Å": 4.83, "neighbours": 1, "spins": "parallel", "J_meV": 4.8}, {"pair": "Cr2–Cr2", "distance_Å": 5.16, "neighbours": 2, "spins": "opposed", "J_meV": -2.0}, {"pair": "Cr1–Cr1", "distance_Å": 5.27, "neighbours": 2, "spins": "opposed", "J_meV": 2.5}]}, "ground_state": {"method": "r²SCAN+U", "program": "dft", "energy_above_hull_meV_per_atom": 129, "magnetic_order": "antiferromagnetic", "kind_of_order_is_decided_in_this_method": false}, "notes_on_the_results": {"notes": ["They are fitted to E = −Σ J e·e over pairs of unit vectors, so a positive J favours parallel spins. There are 16 couplings, out to 5.3 Å, which take in those of longer bonds. Of the couplings, 6 are too small to tell from none, and taken as none. The fit misses the energies by 0.63 meV per spin, where those energies span 67 meV per spin. With only 7 of the couplings it misses by 1.8, so the others may be standing in for something else, and the results are rough.", "All of one atom's couplings add up to: Cr1 +62.1, Cr2 +70.1, Cr3 +59.8 meV. In such a sum each counts as positive where it favours this order. In the model, parallel spins lie 14 meV per spin above this order, with the structure held.", "Cooled in UppASD, the model ends in a spiral or canted state, 4.1 meV per spin below this order. That gain is 11.3% of the cooled state's energy. In that state the Cr2–Cr3 pairs at 4.78 Å that are opposed in this order have a mean cosine of +1.00, and the Cr1–Cr2 pairs at 4.92 Å that are opposed in this order have a mean cosine of +0.92.", "In a classical Monte Carlo (UppASD) the cooled state orders at 69 K, against 279 K in mean field. Since that state isn't the collinear order that was calculated, neither of its temperatures is given as a value.", "The remaining notes are on the crystal's structure and ground state.", "The magnetic order is undecided, since the lowest states are too close to rank with confidence.", "The gap depends on the order: in r²SCAN+U and on the same k-points, another state, with a net moment of 3.0 μB per formula unit, has a gap that is 0.22 eV narrower.", "In our tests on oxides of tetravalent or pentavalent Cr, so narrow a gap in r²SCAN with a U was typically a quarter of HSE06's. So it may be several times too narrow, though the only one that we could set against measurement was too wide."]}, "run_times": {"this_property": ["r²SCAN+U single point, 22 runs (spin-polarised): from 22 s (26 atoms, 48 k-points) to 94 s (52 atoms, 24 k-points) on 16 vCPUs (AMD EPYC), summing to 18 min.", "UppASD, classical Heisenberg Monte Carlo temperature scan with the model's ground state (6 spins and 20 couplings per cell, supercells of some thousands of spins): 40 s on 16 vCPUs (AMD EPYC).", "Together these used 4.8 vCPU-hours."]}}